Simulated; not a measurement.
{"formula": "Rb2MnSc2S6", "space_group": "C2/m", "property": "magnetic ground state among collinear orders", "method": {"name": "r²SCAN", "program": "dft", "known_error": "On insulators without a U in our tests, it told rightly whether a magnet has a net moment or is an antiferromagnet in 124 of 135, missed measured ordered moments by 0.4 μB on average, and gave an order to 9 of 22 that really have none. Its competing phases and elements may have used any of our builds. Put on one zero, their energies agreed within 0.13 meV per atom in nine of ten, but about one magnetic run in fifty ended in another state."}, "notes": ["The moments are spins alone, and a site's is that within a sphere whose radius is about 0.4 of its atom's shortest bond.", "A label such as S1 counts that element's sites, in the structure's order."], "caution": "Some of these results are doubtful; see the notes after them.", "structure": {"cell": {"a": 6.38, "b": 10.976, "c": 8.09, "beta": 106.16}, "sites": [["Rb", "4g", 0, 0.1718, 0], ["Mn", "2c", 0, 0, 0.5], ["Sc", "4h", 0, 0.3327, 0.5], ["S", "4i", 0.2497, 0, 0.3255], ["S", "8j", 0.2189, 0.155, 0.6762]], "relaxed_in": "r²SCAN", "starting_structure": "a calculated one from the Alexandria database"}, "values": {"magnetic_order": "ferromagnetic", "kind_of_order_is_decided_in_this_method": false, "net_moment_μB_per_formula_unit": 3.0, "magnetisation_T": 0.13, "site_moments_μB": {"Mn": 3.12, "S1": -0.05, "S2": -0.04}, "list_of_orders": [{"order": "spins opposed in none of the Mn–Mn pairs at 6.35 Å and all at 8.09 Å", "energy_meV_per_magnetic_atom": -0.1}, {"order": "parallel spins", "energy_meV_per_magnetic_atom": 0}, {"order": "spins opposed in all of the Mn–Mn pairs at 6.35 Å and all at 8.09 Å", "energy_meV_per_magnetic_atom": 3.8}, {"order": "spins opposed in all of the Mn–Mn pairs at 6.35 Å and half at 8.09 Å", "energy_meV_per_magnetic_atom": 3.9}]}, "ground_state": {"method": "r²SCAN", "program": "dft", "energy_above_hull_meV_per_atom": 31}, "notes_on_the_results": {"notes": ["By their coarse meshes of k-points, the list's energies can be several meV off.", "The magnetic order is undecided, since the lowest states are too close to rank with confidence. One of them has opposed spins and no net moment, and the values are for another.", "No state is clearly lower than this one, of those found from seven collinear starts. The list's distances and energies, per Mn, are from rougher runs with fewer k-points, on the structure relaxed from parallel spins. With the full k-points, and relaxed only where that promised a gain, the best other state lies 0.1 meV per Mn lower. That is so slight that parallel spins are shown by convention. In the rougher runs, an opposed order at +3.8 meV per Mn has a gap in r²SCAN that is 0.07 eV wider than parallel spins'. The list leaves out further states, from +4.0 up.", "Without a U, the gap in r²SCAN of a compound with moments on an open d shell can be several times too narrow."]}}